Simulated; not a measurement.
{"formula": "Na2PdSnF8", "space_group": "P-1", "property": "orbital make-up of the electronic states", "method": {"name": "r²SCAN, with Löwdin's projections of the states", "program": "our DFT code", "known_error": "In our tests on 61 crystals, our DFT code and VASP agreed within 0.05 eV on a centre and 1 point on a share nine times in ten, but another choice of orbitals often changes a share by 10 to 60% of itself, and typically moves a centre by 0.1 eV, or by 0.3 for an early metal's d and 0.7 for a metal's p."}, "notes": ["Our DFT code projects the states on free atoms' orbitals, made orthogonal by Löwdin's method, and our own script averages over energy, so counts and shares are approximate.", "A shell's centre is the mean energy of the middle 80% of its filled states, over all its element's atoms, and its marks are the means around their 10% and 90% points. Its count includes its share of the bonds, so a formally empty shell has one too.", "What a shell has below the lowest energy that is counted, as in the 2s bands of N, O and F, is left out, so its count can be short.", "Energies are from the valence-band top, and states are counted down to −12 eV, or −17 for Sn 5s. A shell may have gaps between its marks, so its centre is a mean and needn't be a level. Weight in a distant band can pull a mark far out, and the centre too.", "The shares of the highest filled and the lowest empty state are means over any states that are degenerate with them. Those within 0.3 eV can differ, since a flatter band nearby can outweigh that state.", "The rest of the states lies in shells that aren't named, such as most elements' outer s, or in no orbital, as between the atoms. Most metals' empty p shells aren't projected on, so their neighbours' counts and shares take in part of that weight.", "These states are calculated without spin–orbit coupling, which would split Sn 5p.", "The remaining notes are on the crystal's structure and ground state.", "In our tests on compounds of Rh, Ir, Pd, Pt or Au with oxygen or a halogen, the gap in r²SCAN was typically 30 to 50% narrower than HSE06's, which may itself be too wide."], "values": {"filled_shells": {"Pd 4d": {"electrons_per_atom": 8.4, "centre_eV": -1.16, "lower_mark_eV": -5.2, "upper_mark_eV": -0.1}, "Sn 5s": {"electrons_per_atom": 0.5, "centre_eV": -8.27, "lower_mark_eV": -8.3, "upper_mark_eV": -7.5}, "Sn 5p": {"electrons_per_atom": 0.7, "centre_eV": -5.89, "lower_mark_eV": -6.8, "upper_mark_eV": -4.2}, "F 2p": {"electrons_per_atom": 5.6, "centre_eV": -4.23, "lower_mark_eV": -6.2, "upper_mark_eV": -3.0}}, "shares_within_0.3_eV_of_the_valence_band_top_percent": {"Pd 4d": 78, "F 2p": 18, "the rest": 4}, "shares_within_0.3_eV_of_the_conduction_band_bottom_percent": {"Pd 4d": 61, "F 2p": 29, "Sn 5s": 1, "the rest": 8}, "shares_of_the_highest_filled_state_percent": {"Pd 4d": 79, "F 2p": 16, "the rest": 5}, "shares_of_the_lowest_empty_state_percent": {"Pd 4d": 64, "F 2p": 27, "Sn 5s": 1, "the rest": 8}}, "structure": {"cell": {"a": 4.934, "b": 4.993, "c": 6.989, "alpha": 85.09, "beta": 86.94, "gamma": 85.91}, "sites": [["Na", "2i", 0.4743, 0.4857, 0.7554], ["Pd", "1a", 0, 0, 0], ["Sn", "1b", 0, 0, 0.5], ["F", "2i", 0.1353, 0.1607, 0.7341], ["F", "2i", 0.1603, 0.2721, 0.3235], ["F", "2i", 0.3028, 0.7285, 0.9962], ["F", "2i", 0.3311, 0.7601, 0.4867]], "relaxed_in": "r²SCAN", "starting_structure": "a calculated one from the Alexandria database"}, "ground_state": {"method": "r²SCAN", "program": "our DFT code", "energy_above_hull_meV_per_atom": 57, "magnetic_order": "none"}, "run_times": {"this_property": ["Our DFT code, r²SCAN single point with density of states (12 atoms, 100 k-points, 968-point k-mesh for the density of states): 99 s on 16 vCPUs (Intel Xeon)."]}}